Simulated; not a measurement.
{"formula": "Fe5(PO4)2(P2O7)2", "space_group": "P2_1", "property": "magnetic ground state among collinear orders", "method": {"name": "r²SCAN+U (U = 2.5 eV on Fe)", "program": "dft", "known_error": "On oxides and halides with a U in our tests, it told rightly whether a magnet has a net moment or is an antiferromagnet in 158 of 184, missed measured ordered moments by 0.3 μB on average, and gave an order to 10 of 11 that really have none. Its competing phases and elements may have used any of our builds. Put on one zero, their energies agreed within 0.13 meV per atom in nine of ten, but about one magnetic run in fifty ended in another state."}, "notes": ["The moments are spins alone, and a site's is that within a sphere whose radius is about 0.4 of its atom's shortest bond.", "A label such as Fe3 counts that element's sites, in the structure's order.", "In our tests on oxides, the gap in r²SCAN with a U missed measured ones by 0.5 eV on average, and was about as often too wide as too narrow.", "With a U, an order of the d orbitals can distort a crystal far more than it really does."], "caution": "Some of these results are doubtful; see the notes after them.", "structure": {"cell": {"a": 10.44, "b": 6.799, "c": 12.436, "beta": 105.37}, "sites": [["Fe", "2a", 0.0451, 0, 0.1406], ["Fe", "2a", 0.0507, 0.7037, 0.3327], ["Fe", "2a", 0.2598, 0.7128, 0.002], ["Fe", "2a", 0.4488, 0.7215, 0.6708], ["Fe", "2a", 0.4499, 0.4364, 0.8593], ["P", "2a", 0.0254, 0.4617, 0.0847], ["P", "2a", 0.1486, 0.9003, 0.5817], ["P", "2a", 0.1686, 0.5924, 0.7406], ["P", "2a", 0.3285, 0.8434, 0.2582], ["P", "2a", 0.3507, 0.5329, 0.4178], ["P", "2a", 0.4687, 0.9688, 0.9088], ["O", "2a", 0.0194, 0.632, 0.1619], ["O", "2a", 0.0673, 0.4352, 0.7557], ["O", "2a", 0.0779, 0.2747, 0.1484], ["O", "2a", 0.0917, 0.0739, 0.6302], ["O", "2a", 0.094, 0.7077, 0.6317], ["O", "2a", 0.0937, 0.8824, 0.4572], ["O", "2a", 0.1083, 0.5135, 0.9998], ["O", "2a", 0.1106, 0.9251, 0.0058], ["O", "2a", 0.1904, 0.7301, 0.8394], ["O", "2a", 0.1925, 0.9214, 0.2662], ["O", "2a", 0.199, 0.5289, 0.379], ["O", "2a", 0.2953, 0.5102, 0.7221], ["O", "2a", 0.2988, 0.8971, 0.6198], ["O", "2a", 0.3065, 0.6968, 0.164], ["O", "2a", 0.3879, 0.9193, 0.9956], ["O", "2a", 0.3911, 0.5023, 0.0058], ["O", "2a", 0.3945, 0.7376, 0.3717], ["O", "2a", 0.4057, 0.5476, 0.542], ["O", "2a", 0.4113, 0.369, 0.3655], ["O", "2a", 0.4167, 0.1503, 0.843], ["O", "2a", 0.4241, 0.0046, 0.2466], ["O", "2a", 0.4725, 0.7896, 0.8352]], "relaxed_in": "r²SCAN+U (U = 2.5 eV on Fe)", "starting_structure": "a calculated one from the Materials Project"}, "values": {"magnetic_order": "ferrimagnetic", "kind_of_order_is_decided_in_this_method": true, "net_moment_μB_per_formula_unit": 4.0, "magnetisation_T": 0.11, "site_moments_μB": {"Fe3": -4.01, "Fe1": 3.93, "Fe5": 3.4, "Fe2": -3.95, "Fe4": 4.0, "O16": -0.07, "O8": 0.04, "O7": 0.03, "O15": -0.06, "O20": 0.03, "O3": 0.12, "O14": -0.07, "O9": -0.07, "O22": 0.07, "O21": 0.06, "O2": 0.03, "O12": 0.05, "O10": 0.06, "O4": -0.11, "O19": 0.09, "O11": -0.09, "O13": 0.07, "O18": 0.08, "O6": -0.09}, "list_of_orders_from_another_structure_or_filling": [{"order": "spins opposed in none of the Fe–Fe pairs at 3.04 Å, all at 3.48 Å, all at 5.07 Å, all at 5.10 Å and all at 5.70 Å", "energy_meV_per_magnetic_atom": -19.1}, {"order": "the ground state's order (spins opposed in half of the Fe–Fe pairs at 3.04 Å, all at 3.48 Å, all at 5.07 Å, half at 5.10 Å and none at 5.70 Å)", "energy_meV_per_magnetic_atom": -18.3}, {"order": "spins opposed in half of the Fe–Fe pairs at 3.04 Å, all at 3.48 Å, none at 5.07 Å, half at 5.10 Å and all at 5.70 Å", "energy_meV_per_magnetic_atom": -18.0}, {"order": "spins opposed in 1/4 of the Fe–Fe pairs at 3.04 Å, all at 3.48 Å, half at 5.07 Å, 3/4 at 5.10 Å and half at 5.70 Å", "energy_meV_per_magnetic_atom": -17.5}, {"order": "spins opposed in all of the Fe–Fe pairs at 3.04 Å, all at 3.48 Å, all at 5.07 Å, none at 5.10 Å and all at 5.70 Å", "energy_meV_per_magnetic_atom": -13.9}, {"order": "parallel spins", "energy_meV_per_magnetic_atom": 0}]}, "ground_state": {"method": "r²SCAN+U", "program": "dft", "energy_above_hull_meV_per_atom": 19}, "notes_on_the_results": {"notes": ["By their coarse meshes of k-points, the list's energies can be several meV off.", "The runs in the list of orders had another structure, spin state or filling of the orbitals than the ground state, so their energies don't measure the coupling of its spins.", "The crystal's relaxation began in space group P2_1/c with 66 atoms in the primitive cell, and didn't keep that symmetry.", "Spins are parallel out to 3.04 Å, and opposed in all of the Fe1–Fe2 pairs at 3.11 Å and in all of the Fe3–Fe5 pairs at 3.42 Å.", "This is the lowest state found from 83 collinear starts. The list's distances and energies, per Fe, are from rougher runs with fewer k-points, on the structure to which parallel spins first relaxed. With the two compared states relaxed and with the full k-points, this state lies 21 meV per Fe below parallel spins. The order that is lowest in the list was relaxed too, and ended clearly higher. The list leaves out further states, from −16.5 up.", "Parallel spins gain 21 meV per Fe by a distortion that changes the crystal's symmetry, to which an opposed order led, and the comparison allows for that.", "The electrons with a U may settle in several states, and this is the lowest that a search found in this cell. The orbitals with a U have less symmetry than the starting structure, and the atoms were free to follow."]}}